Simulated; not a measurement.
{"property": "core-level binding energies and their shifts (XPS)", "surface": "AlN(10-10), with one NH₂ on each top Al and one H on each top N", "species": "What this step leaves on the surface.", "step": "First ligand exchange, on AlN(10-10), with one NH₂ on each top Al and one H on each top N: ZnEt₂ binds at N–H and loses Et as C₂H₆", "equation": "N–H* + ZnEt₂ → N–ZnEt* + C₂H₆", "notation": "A star marks what is bound to the surface. Et is ethyl.", "molecules": ["ZnEt₂, diethylzinc (DEZ)", "C₂H₆, ethane"], "structure_from": "r²SCAN+rVV10 in our DFT code relaxed it, after a search with a learned potential. In that functional the step's energy is -1.63 eV, where a negative one is downhill. That doesn't show that the step occurs, and the product may have lower forms.", "series": ["Core levels after a step on several surfaces: ZnEt₂ binds at X–H and loses Et as C₂H₆, changing the surface"], "slab": "The slab was cut from the bulk crystal, with 4 bilayers and the same ending on its back. That and the lowest 2 bilayers are held. The best arrangements from annealing with the learned potential PET-MAD-S were at most 0.01 eV lower in DFT. Here its cell has 48 Al, 60 N, 40 H, Zn and 2 C in all, on 0.93 nm², which makes 1.08 of the added species per nm².", "definition": "A binding energy is the energy that takes one electron out of that atom's core shell, with the other electrons relaxed and the nuclei held, as in the main line of an X-ray photoelectron spectrum (XPS). It counts from the clean face's vacuum level, with the substrate's own lines held where they are on the clean face, as spectra are aligned in practice. A measured spectrum counts from the sample's Fermi level, and so lies several eV lower, so it's the distances between the lines here, the substrate's included, that compare with one. A shift is this line less the other, so that a positive one is a higher binding energy. Its initial-state part is the change in the depth of the shell's Kohn–Sham level without a hole, and its final-state part is the rest, which is negative where the hole is better screened. Satellites, multiplets and vibrations are left out.", "method": "Plane-wave PAW DFT in VASP 6.6.1, in r²SCAN, HSE06 and PBEsol, all on that one structure, with a cutoff of 450 eV, real-space projectors, Gaussian smearing of 0.05 eV, the Γ point, and the Coulomb kernel cut off across the vacuum. The PAW files are Al_GW, N_GW, H, Zn and C. Each energy is the difference of two self-consistent total energies, with and without the hole (ΔSCF). The hole is spherical and has no spin, and the rest of the core is frozen. The runs have no spin. The electron leaves the slab. Our own classical correction turns the thin slab, with a hole in every cell, into a thick solid with one hole. It treats the hole as a charge in a layered dielectric (after Komsa and Pasquarello, Phys. Rev. Lett. 110, 095505, 2013), whose permittivity is the slab's own answer to a field in r²SCAN. With a hole the bands' fillings are held, with few or no empty bands, so VASP's warnings of too few bands and of their order are expected. The energy is minimised until a step gains under 3 meV, or for at most 16 steps (twice, if those still gain over 30), in PBEsol from the ground state's orbitals, and then in each other functional from the last one's. That aims at the state which grows out of the ground state, though where the hole pulls an empty level down, electrons can drift into it. Charges are Bader's, from critic2, and count the hole's own. They're only a rough guide to a shift, since a hole makes its atom's basin swell, and the border between two atoms of one element moves easily. So a species' gain of Bader electrons overstates what the hole draws from the slab, most of all where its atom is bonded to the surface. A bond here is a distance within about 0.4 Å of the sum of two covalent radii.", "scale": "The calculation gives only differences, so each functional is made to match one measured line of each element, which no shift depends on: Zn 2p3/2 at 1021.8 eV from the Fermi level in zinc (as given by the X-Ray Data Booklet), with HSE06 made to match r²SCAN on ZnMe2 gas instead; C 1s at 290.84 eV in CH4 gas (as given by Wang and Chong, 2025); N 1s at 405.52 eV in NH3 gas (as given by Jana and Herbert, 2023); Al 2p3/2 at 72.7 eV from the Fermi level in aluminium (as given by Preobrajenski et al., 2021), with HSE06 made to match r²SCAN on AlCl3 gas instead. ", "known_errors": "Our lab check was on OH, water and small molecules on oxides, half of them on TiO₂. r²SCAN missed 14 measured shifts between two lines of one element in one sample by 0.30 eV on average, or 11% of their mean size (HSE06 by 0.31 eV and PBEsol by 0.29 eV), and by 1.1 at most, and had the right sign in 14 of the 14 of 0.2 eV or more. It missed 4 distances between lines of unlike elements by 0.34 eV on average, or 0.16% (HSE06 by 0.26 eV and PBEsol by 0.53 eV), and by 0.5 at most. That met our own marks. It had no case like this one, with such a species on this sort of substrate, so these values' errors may be larger. The scale of Zn and Al is set in a metallic crystal, and carries over to other materials less well. On such scales r²SCAN's binding energies of gases were off from measurements by -0.1 to +0.1 eV for Sn, -1.2 to -0.3 eV for Ti, -1.1 to -0.3 eV for Cr, +0.3 to +0.4 eV for Fe and +0.2 to +0.9 eV for Co (at most 0.3%), and no other element was tested. A distance between such a line and another element's has that error too, and shifts between like compounds should be surer. On the molecules by which we chose the PAW files, r²SCAN's shifts differed on average from those of all-electron PySCF, whose whole core relaxes, by 0.14 eV for Zn (6%; 3 molecules; 0.29 eV in the final-state part alone), 0.05 eV for C (1%; 10 molecules; 0.03 eV in the final-state part alone), 0.04 eV for N (1%; 8 molecules; 0.02 eV in the final-state part alone) and 0.15 eV for Al (6%; 6 molecules; 0.09 eV in the final-state part alone). In tests on a few insulators and semiconductors, a line moved by 0.03 eV on average and 0.16 at most with the holes twice as far apart, at the same coverage (21 holes, in PBEsol); by 0.03 eV on average and 0.10 at most with a thicker slab (9 holes, in PBEsol); by 0.01 eV on average and 0.08 at most with a finer k-mesh (15 holes, in PBEsol); by 0.03 eV on average and 0.13 at most with a cutoff of 600 eV and exact projectors (9 holes, in r²SCAN). Between our thin slabs of one compound, the distance of the substrate's own lines from each other varies by up to about 0.4 eV (0.7 in SrTiO₃). No shift of a surface species from a free molecule was checked against measurements, and such a one also has the error of the face's vacuum level. The lines are for this coverage, and include the field of the species in the other cells. In three PBEsol tests outside metals, a quarter of the coverage moved a line by 0.14 to 0.37 eV, or 14 to 27% of the species' change to the vacuum level. A line also depends on its structure: bonds 0.02 Å shorter moved one molecule's Hf 4f by 0.22 eV.", "substrate": {"about": "Its own lines are of a hole on one atom near the clean slab's middle, which is only 6 Å under its outermost atoms, moved by their initial-state shifts to the mean of that element's atoms there.", "binding_energy_eV": {"Al 2p3/2": {"r²SCAN": 77.44, "HSE06": 77.36, "PBEsol": 77.21}, "N 1s": {"r²SCAN": 400.87, "HSE06": 400.94, "PBEsol": 400.94}}, "electronic_permittivity_in_the_slab's_middle_in_r²SCAN": 4.1, "change_of_the_vacuum_level_from_the_clean_face's_in_r²SCAN_eV": 0.13}, "lines": [{"line": "Zn 2p3/2", "atom": "Zn1", "which_is": "Zn in C2H5Zn, bonded to C, and to 2 N of the surface", "atoms_like_it_with_itself": 1, "bond_lengths_ang": {"C": [1.96], "surface N": [1.97, 2.07]}, "height_over_the_clean_face's_outermost_heavy_atom_ang": 0.1, "binding_energy_eV": {"r²SCAN": 1026.1, "HSE06": 1026.13, "PBEsol": 1025.97}, "shifts": [{"from": "free ZnEt2's Zn bonded to 2 C", "eV": {"r²SCAN": -2.32, "HSE06": -2.28, "PBEsol": -2.39}, "initial-state_part_in_r²SCAN_eV": -0.97, "final-state_part_in_r²SCAN_eV": -1.35}], "in_r²SCAN": {"bader_charge_without_and_with_the_hole_e": [0.93, 1.47], "species'_gain_of_bader_electrons_with_the_hole": 0.27, "correction_for_the_hole's_images_already_included_eV": 3.98}}, {"line": "C 1s", "atom": "C2", "which_is": "C in C2H5Zn, bonded to 2 H, C and Zn", "atoms_like_it_with_itself": 1, "bond_lengths_ang": {"H": [1.1, 1.1], "C": [1.53], "Zn": [1.96]}, "height_over_the_clean_face's_outermost_heavy_atom_ang": 1.9, "binding_energy_eV": {"r²SCAN": 288.02, "HSE06": 288.02, "PBEsol": 288.12}, "shifts": [{"from": "free ZnEt2's C bonded to 2 H, C and Zn", "eV": {"r²SCAN": -1.43, "HSE06": -1.44, "PBEsol": -1.5}, "initial-state_part_in_r²SCAN_eV": -0.26, "final-state_part_in_r²SCAN_eV": -1.17}], "in_r²SCAN": {"bader_charge_without_and_with_the_hole_e": [-0.31, -1.15], "species'_gain_of_bader_electrons_with_the_hole": 0.21, "correction_for_the_hole's_images_already_included_eV": 4.25}}, {"line": "C 1s", "atom": "C3", "which_is": "C in C2H5Zn, bonded to 3 H and C", "atoms_like_it_with_itself": 1, "bond_lengths_ang": {"H": [1.09, 1.09, 1.1], "C": [1.53]}, "height_over_the_clean_face's_outermost_heavy_atom_ang": 2.9, "binding_energy_eV": {"r²SCAN": 289.18, "HSE06": 289.18, "PBEsol": 289.16}, "shifts": [{"from": "free ZnEt2's C bonded to 3 H and C", "eV": {"r²SCAN": -1.19, "HSE06": -1.19, "PBEsol": -1.25}, "initial-state_part_in_r²SCAN_eV": -0.18, "final-state_part_in_r²SCAN_eV": -1.01}], "in_r²SCAN": {"bader_charge_without_and_with_the_hole_e": [0.02, -1.1], "species'_gain_of_bader_electrons_with_the_hole": 0.14, "correction_for_the_hole's_images_already_included_eV": 4.48}}, {"line": "N 1s", "atom": "N4", "which_is": "surface N bonded to 2 H and Al, and to Zn of the species", "atoms_like_it_with_itself": 1, "bond_lengths_ang": {"H": [1.01, 1.03], "Al": [1.86], "species Zn": [2.07]}, "hydrogen_bonds": ["donated to N, 2.00 Å from the H"], "height_over_the_clean_face's_outermost_heavy_atom_ang": 0.0, "binding_energy_eV": {"r²SCAN": 402.52, "HSE06": 402.54, "PBEsol": 402.48}, "shifts": [{"from": "the substrate's own line", "eV": {"r²SCAN": 1.65, "HSE06": 1.6, "PBEsol": 1.53}, "initial-state_part_in_r²SCAN_eV": 0.79, "final-state_part_in_r²SCAN_eV": 0.86}], "in_r²SCAN": {"bader_charge_without_and_with_the_hole_e": [-1.61, -1.4], "correction_for_the_hole's_images_already_included_eV": 3.92}}, {"line": "N 1s", "atom": "N5", "which_is": "surface N bonded to 3 Al, and to Zn of the species", "atoms_like_it_with_itself": 1, "bond_lengths_ang": {"Al": [1.86, 1.86, 1.88], "species Zn": [1.97]}, "height_over_the_clean_face's_outermost_heavy_atom_ang": -1.8, "binding_energy_eV": {"r²SCAN": 400.7, "HSE06": 400.78, "PBEsol": 400.83}, "shifts": [{"from": "the substrate's own line", "eV": {"r²SCAN": -0.16, "HSE06": -0.16, "PBEsol": -0.12}, "initial-state_part_in_r²SCAN_eV": -0.09, "final-state_part_in_r²SCAN_eV": -0.07}], "in_r²SCAN": {"bader_charge_without_and_with_the_hole_e": [-2.22, -1.68], "correction_for_the_hole's_images_already_included_eV": 3.75}}], "agreement_of_the_functionals": {"shifts_whose_sign_they_agree_on": 5, "shifts_whose_sign_they_disagree_on": 0, "their_mean_span": "0.08 eV, or 6% of the shifts' mean size"}, "clean_face's_top_atoms'_binding_energies_in_r²SCAN_eV": ["N bonded to 2 H and Al, 0.0 Å deep: 401.86", "N bonded to H and 3 Al, 1.8 Å deep: 401.85", "N bonded to 4 Al, 2.7 Å deep: 400.91"], "structure": {"about": "In Å, with z along the outward normal. The atoms with lines are numbered, and the rest of the species and the slab's nearest atoms follow.", "cell_ang": [[10.556, 0.0, 0.0], [-4.685, 8.773, 0.0], [0.0, 0.0, 28.0]], "atoms": ["Zn1 0.00 0.00 0.00", "C2 -0.22 -0.75 1.80", "C3 -0.92 0.20 2.78", "N4 -0.59 1.98 -0.11", "N5 0.44 -0.37 -1.89", "H -1.94 0.44 2.46", "H -1.00 -0.22 3.79", "H -0.38 1.15 2.87", "H -0.77 -1.70 1.75", "H 0.77 -1.00 2.19", "H -1.27 2.21 0.61", "H 0.30 2.44 0.15", "Al 1.49 0.90 -2.77", "Al -1.18 -0.54 -2.78", "Al -1.00 2.38 -1.89", "Al 1.34 -2.01 -1.84", "H 1.24 -2.41 0.64", "H -2.49 0.45 0.31", "H -1.63 -3.83 0.63", "H -0.06 -3.87 0.19", "H -4.04 0.82 0.63", "N -3.42 0.47 -0.09", "N 2.02 3.43 -0.09", "N 0.65 2.59 -2.77", "N -1.01 -4.04 -0.13", "H -2.13 4.40 -1.05", "N 0.24 -3.26 -2.78", "N 2.98 -1.79 -2.78", "N 1.80 -2.63 -0.17", "N -2.09 1.11 -2.77", "N -1.90 4.02 -1.98", "H 1.60 4.04 0.61", "H -2.50 -1.51 -0.99", "N 1.80 0.39 -4.57"]}, "run_times": ["the ground state of a slab in VASP, in PBEsol and then r²SCAN and then HSE06, with its answer to a field (151 atoms): 876 s on 16 vCPUs (AMD EPYC).", "a core hole of a slab in VASP, in PBEsol and then r²SCAN and then HSE06, 5 runs (151 atoms): 527 to 688 s each on 16 vCPUs (AMD EPYC, Intel Xeon)."]}